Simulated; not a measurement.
{"formula": "SrTeF6", "space_group": "C2/m", "property": "band gap", "method": {"name": "HSE06, without phonons or spin–orbit coupling, but for the values that name the coupling", "program": "dft"}, "notes": ["HSE06's band edges were sought on its k-mesh, at points where the ground state's bands lie at or near their edges, and where its own levels pointed to a narrower gap. So a place that symmetry doesn't fix is usually taken from those bands, and is only rough.", "The change that spin–orbit coupling makes to the gap is from HSE06 made self-consistent with it.", "Coordinates of k are in the reciprocal axes of the conventional cell."], "values": {"band_gap_eV": 4.93, "gap_type": "indirect", "valence_top_at": "near k = (0.49, 0, 0.3)", "conduction_bottom_at": "zone-boundary point k = (0, 0, 0.5)", "least_direct_gap_eV": 5.03, "least_direct_gap_at": "near k = (0.37, 0, 0.33)", "band_gap_with_spin_orbit_eV": 4.7, "least_direct_gap_with_spin_orbit_eV": 4.78}, "structure": {"cell": {"a": 7.005, "b": 6.619, "c": 5.7, "beta": 108.72}, "sites": [["Sr", "2a", 0, 0, 0], ["Te", "2d", 0, 0.5, 0.5], ["F", "4i", 0.1978, 0, 0.4648], ["F", "8j", 0.0961, 0.298, 0.7971]], "relaxed_in": "r²SCAN", "starting_structure": "a calculated one from the Alexandria database"}, "ground_state": {"method": "r²SCAN", "program": "dft", "energy_above_hull_meV_per_atom": 137, "band_gap_eV": 4.01, "band_gap_with_spin_orbit_eV": 3.8, "magnetic_order": "none"}, "notes_on_the_results": {"on_the_method": {"known_error": "In our tests on ten ionic halides to which it gave 4 to 6 eV, HSE06 was 1.1 to 2.6 eV narrower than the measured band gap."}}, "run_times": {"this_property": ["HSE06 single point with band energies, 2 runs (8 atoms, 45 k-points): 8 s (bands at 3 k-points) and 9 s (bands at 9 k-points) on 16 vCPUs (AMD EPYC).", "HSE06+SOC single point with band energies (8 atoms, 45 k-points, bands at 3 k-points): 53 s on 16 vCPUs (AMD EPYC).", "Together these used 19 vCPU-minutes."]}}